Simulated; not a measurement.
{"formula": "C14H9CuNO5", "space_group": "P2_1", "property": "surface energy and band edges", "of": {"face": "(1 1 0)", "terminations": ["H (out of CH), with H at 0.69 Å, C (out of C4O) at 1.00 Å, Cu at 1.23 Å, C (out of CH) at 1.39 Å, H at 1.77 Å, CH (out of CH4) at 2.00 Å and OH at 2.15 Å beneath it as cut", "3 H (out of CH4), with H (out of CH) at 0.59 Å, H at 0.81 Å, C3O (out of C4O) at 0.94 Å, 2 H at 1.15 Å, C at 1.39 Å, O at 1.52 Å, C2NH at 1.70 Å, C (out of CH) at 1.87 Å and C4O at 2.11 Å beneath it as cut"]}, "method": {"name": "r²SCAN+rVV10 on a slab", "program": "dft"}, "notes": ["The cut isn't flat, but goes round some atoms.", "The cut breaks 1.6 Cu–O (1.91 to 1.93 Å) bonds per nm², for the two new faces together.", "The slab's two sides differ, so its energy and stress are their means, and any pair of numbers is in the order of the terminations.", "The slab is bare and stoichiometric. A learned potential (PET-OMat) chose its cut.", "The remaining notes are on the crystal's structure and ground state.", "r²SCAN binds monovalent Cu in oxides too weakly against divalent Cu and the metal, by about 0.1 eV for each Cu atom in our test against measurement. So it makes Cu₂O unstable against CuO and Cu, though the real one is stable.", "Without a U, the gap in r²SCAN+rVV10 of a compound with moments on an open d shell can be several times too narrow.", "r²SCAN+rVV10 can choose the wrong magnetic order, or give one to a crystal that really has none."], "caution": "Some of these results are doubtful; see the notes after them.", "values": {"mean_surface_energy_J_per_m2": null, "ionisation_energy_eV": null, "electron_affinity_eV": null}, "structure": {"cell": {"a": 8.053, "b": 5.285, "c": 13.422, "beta": 98.33}, "sites": [["N", "2a", 0.0916, 0.0047, 0.2306], ["H", "2a", -0.0179, 0.7266, 0.3062], ["H", "2a", 0.0454, 0.5309, 0.0346], ["H", "2a", 0.0561, 0.2339, 0.4104], ["H", "2a", 0.1425, 0.5993, 0.7348], ["H", "2a", 0.1772, 0.9656, 0.8537], ["H", "2a", 0.1735, 0.3325, 0.5845], ["H", "2a", 0.1836, 0.6502, 0.2764], ["H", "2a", 0.3402, 0.5432, 0.4305], ["H", "2a", 0.4446, 0.6349, 0.6103], ["Cu", "2a", 0.4519, 0.4124, 0.8669], ["C", "2a", 0.047, 0.6523, 0.7801], ["C", "2a", 0.0657, 0.8495, 0.847], ["C", "2a", 0.0578, 0.3844, 0.0916], ["C", "2a", 0.1089, 0.7982, 0.3046], ["C", "2a", 0.1419, 0.1005, 0.4526], ["C", "2a", 0.188, 0.8775, 0.4085], ["C", "2a", 0.1965, 0.2281, 0.098], ["C", "2a", 0.2055, 0.1556, 0.5517], ["C", "2a", 0.2213, 0.0372, 0.1736], ["C", "2a", 0.3009, 0.7142, 0.4651], ["C", "2a", 0.312, 0.987, 0.6099], ["C", "2a", 0.3092, 0.2459, 0.0205], ["C", "2a", 0.3605, 0.7655, 0.5654], ["C", "2a", 0.3749, 0.0434, 0.7187], ["O", "2a", 0.263, 0.388, 0.9455], ["O", "2a", 0.3302, 0.2624, 0.7487], ["O", "2a", 0.3447, 0.8911, 0.1932], ["O", "2a", 0.4411, 0.1152, 0.0247], ["O", "2a", 0.4587, 0.8853, 0.772]], "relaxed_in": "r²SCAN+rVV10", "starting_structure": "a measured one from the Crystallography Open Database", "slab": {"atoms": 300, "thickness_A": 22.0, "surface_cell": {"a": 9.63, "b": 13.42, "gamma": 97.0}}}, "ground_state": {"method": "r²SCAN+rVV10", "program": "dft", "energy_above_hull_meV_per_atom": 222, "magnetic_order": "ferromagnetic", "kind_of_order_is_decided_in_this_method": false}, "notes_on_the_results": {"notes": ["As cut, the slab has an electric field inside, from a polar cut or from charge that passes between its sides, and it wasn't relaxed. Another termination of this face needn't have one. Such a field tilts a slab's levels, and makes its energy depend on its thickness. So its figures are unreliable, and none is given as a value.", "The remaining notes are on the crystal's structure and ground state.", "The magnetic order is undecided, since the lowest states are too close to rank with confidence."], "on_the_method": {"known_error": "None applies, since it gives no value."}}, "run_times": {"this_property": ["The learned potential PET-OMat, first guess at the structure, which DFT may not use (60 atoms): 46 s on 4 vCPUs (AMD EPYC).", "The learned potential PET-OMat, screening and relaxations of candidate slabs, 8 runs: from 10 s (at most 96 atoms) to 21 min (at most 200 atoms, 11 faces) on 16 vCPUs (AMD EPYC), summing to 49 min.", "r²SCAN+rVV10 relaxation in a fixed cell, 4 runs (8 k-points, spin-polarised, cell with vacuum): from 2.3 min (120 atoms, 9 steps) to 3.6 min (120 atoms, 16 steps) on 16 vCPUs (AMD EPYC), summing to 13 min.", "r²SCAN+rVV10 single point, 18 runs (spin-polarised): from 19 s (60 atoms, 30 k-points) to 15 min (180 atoms, 35 k-points, cell with vacuum) on 16 vCPUs (AMD EPYC), summing to 66 min.", "r²SCAN+rVV10 single point, 2 runs (300 atoms, 30 k-points, spin-polarised, cell with vacuum): 33 to 38 min each on 32 vCPUs (Intel Xeon).", "r²SCAN+rVV10 single point with band energies, 3 runs (spin-polarised): from 21 s (60 atoms, 18 k-points, bands at 1 k-point) to 4.4 min (180 atoms, 8 k-points, bands at 18 k-points, cell with vacuum) on 16 vCPUs (AMD EPYC), summing to 8.9 min.", "HSE06 single point with band energies (60 atoms, 18 k-points, bands at 3 k-points, spin-polarised): 76 s on 32 vCPUs (AMD EPYC).", "HSE06 single point, 2 runs (120 atoms, 3 k-points, spin-polarised, cell with vacuum): 3.0 to 3.1 min each on 16 vCPUs (AMD EPYC).", "Together these used 77 vCPU-hours.", "These runs were for 6 cuts of its faces together."]}}